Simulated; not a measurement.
{"formula": "Mn7SnN2", "space_group": "P4/mmm", "property": "optical response and colour of a metal", "method": {"name": "r²SCAN", "program": "dft", "known_error": "In our tests on 21 metals, its reflectance near 633 nm missed the measured one by 4 percentage points in the median, but by 19 to 28 in copper, TiN and AuAl₂, and in an earlier test by 38 in VN."}, "notes": ["The spectrum is that of independent particles, without local fields or spin–orbit coupling. The free electrons' damping isn't calculated, but taken as 0.1 eV. The transitions between bands are smeared by 0.1 eV, and their lifetimes, which would smooth peaks and dips, are left out.", "A reflectance is a flat surface's at normal incidence, and the colour is that of its mirror reflection in daylight. They and ε are means over polarisations. The film is free-standing and has that mean ε, and the sunlight is AM1.5G. The sphere is far smaller than the wavelength, and a value for a range is a mean over photon energy.", "These are the figures of the magnetic order that is given, and can change much with that order. The plasma energy and colour can be far off if the moments are false.", "The lowest plasmon is taken as the first energy at which ε₁ rises through zero with an ε₂ under 2, or under 5 if that zero is sharp. The strongest peak of energy loss can lie far higher. Over 8 eV ε₁ often grazes zero, so the plasmon can be many eV wide, and another zero could have counted. Its energy hasn't been tested against measurement.", "The remaining notes are on the crystal's structure and ground state.", "r²SCAN can give a metal moments that are too large, or that the real one lacks, and can choose the wrong order.", "r²SCAN's large moments on Mn made several metals' volumes over 5% too large in our tests."], "values": {"unscreened_plasma_energy_of_free_electrons_eV": 3.39, "polarisation_of_plasmon_and_onset": "none, as they are those of the mean ε", "lowest_plasmon_eV": 14.66, "interband_onset_eV": null, "reflectance_percent": {"450 nm": 43, "550 nm": 45, "633 nm": 49, "650 nm": 49}, "permittivity_at_633_nm": {"ε1": 1.9, "ε2": 17}, "interband_ε2": {"0.5 eV": 54, "0.75 eV": 30, "1 eV": 22, "1.25 eV": 19, "1.5 eV": 18, "2 eV": 16, "3 eV": 12, "5 eV": 8.4}, "colour_CIELAB": {"L*": 73, "a*": 2, "b*": 3, "C*": 4}, "sunlight_absorbed_by_an_opaque_piece_percent": 49, "daylight_through_a_10_nm_film_percent": 31, "width_of_hyperbolic_range_eV": 0.0, "absorption_of_a_small_sphere_in_water_um2_per_um3": {"400 to 700 nm": 17, "700 to 1350 nm": 6.9}, "mean_interband_ε2_from_800_to_2500_nm": 26}, "structure": {"cell": {"a": 4.038, "c": 8.062}, "sites": [["Mn", "1a", 0, 0, 0], ["Mn", "1b", 0, 0, 0.5], ["Mn", "1c", 0.5, 0.5, 0], ["Mn", "4i", 0, 0.5, 0.2353], ["Sn", "1d", 0.5, 0.5, 0.5], ["N", "2g", 0, 0, 0.2442]], "relaxed_in": "r²SCAN", "starting_structure": "a calculated one from the Alexandria database"}, "ground_state": {"method": "r²SCAN", "program": "dft", "energy_above_hull_meV_per_atom": 0, "magnetic_order": "ferrimagnetic"}, "notes_on_the_results": {"notes": ["The mean ε₁ first rises through zero at 1.20 eV, but with an ε₂ of 20 that is too damped to count as a plasmon. The lowest zero that is sharp, or has little loss, is the plasmon at 14.66 eV.", "The mean ε₂ of the transitions between bands is already over 1 at 0.3 eV, the lowest energy that is looked at, so no onset is given. A clear window, in which it stays under 1 just above the plasmon, is looked for only where the plasmon lies under 5 eV.", "At 633 nm, by axis, ε is 2.9 + 18i across c and −0.15 + 14i along c. Depending on the polarisation, it reflects 50% across c and 48% along c, a contrast of 2 points.", "The absorption of a small sphere of it in water has no strong, clear peak between 0.5 and 5 eV, but rises to 57 μm² per μm³ by 5 eV. The sphere's plasmon needs ε₁ near −3.5 and a small ε₂.", "From 1.09 eV to 1.98 eV, ε₁ is negative for one polarisation and positive for another, and that is the widest of several such stretches. But to count as hyperbolic it has to be larger in size than ε₂ in both, and no such range is 0.05 eV wide. Within that stretch it comes nearest at 1.28 eV, where ε is 4.3 + 19i across c and −4.7 + 20i along c."]}, "run_times": {"this_property": ["r²SCAN single point with independent-particle optics (10 atoms, 648 k-points, 324-point k-mesh for the optics, 146 bands, k·p interpolation between the k-points, spin-polarised): 2.4 min on 4 vCPUs (AMD EPYC)."]}}